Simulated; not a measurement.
{"formula": "RuRhGaGe", "space_group": "F-43m", "property": "relaxed structure and formation energy", "method": {"name": "r²SCAN", "program": "dft", "known_error": "On alloys and other crystals with few anions or none in our tests, it missed measured formation enthalpies by 0.05 eV per atom and volumes by 1.5% on average. Its competing phases and elements may have used any of our builds. Put on one zero, their energies agreed within 0.13 meV per atom in nine of ten, but about one magnetic run in fifty ended in another state."}, "notes": ["A learned potential took the relaxation's first steps, and DFT finished it. No distortion of lower symmetry was looked for, except any that an order of spins or orbitals brings, so the crystal may be unstable against one.", "The hull is built from a list of measured and predicted phases of these elements, in the same method. Most of those were relaxed by a learned potential and then loosely by DFT, which in a few left the potential's cell as it was.", "In our tests the cohesive energies of 22 transition metals missed by 0.4 eV per atom on average, and a compound carries its elements' errors in proportion.", "The states at the Fermi level are averaged over about 0.1 eV.", "Our list of phases has no other structure of this formula, so none was compared."], "values": {"formation_energy_eV_per_atom": -0.426, "energy_above_hull_meV_per_atom": 82, "cohesive_energy_eV_per_atom": 5.04, "band_gap_eV": 0.0, "states_at_fermi_level_per_eV_per_atom": 0.25, "unenhanced_sommerfeld_coefficient_mJ_per_K2_per_mol_of_atoms": 0.6, "density_g_per_cm3": 10.54, "volume_Å3_per_atom": 13.64, "magnetic_order": "none", "dimensions_of_bonding": 3, "is_polar": false, "nearest_neighbours_Å": {"Rh–Ga": 2.61, "Rh–Ge": 2.61, "Ru–Ga": 2.61}, "neighbours": {"Ru": "4 Ga at 2.61 Å, 4 Ge at 2.61 Å and 6 Rh at 3.01 Å", "Rh": "4 Ga at 2.61 Å, 4 Ge at 2.61 Å and 6 Ru at 3.01 Å", "Ga": "4 Rh at 2.61 Å, 4 Ru at 2.61 Å and 6 Ge at 3.01 Å", "Ge": "4 Rh at 2.61 Å, 4 Ru at 2.61 Å and 6 Ga at 3.01 Å"}, "lowest_mixture_of_other_formulas": [{"formula": "RuRh3Ga4", "space_group": "P4/mmm", "share_of_atoms": 0.5, "formation_energy_eV_per_atom": -0.673, "structure_is_from": "Alexandria"}, {"formula": "Ru2Ge3", "space_group": "Pbcn", "share_of_atoms": 0.312, "formation_energy_eV_per_atom": -0.326, "structure_is_from": "the Materials Project"}, {"formula": "RhGe", "space_group": "Pnma", "share_of_atoms": 0.125, "formation_energy_eV_per_atom": -0.558, "structure_is_from": "the Materials Project"}, {"formula": "Ru", "share_of_atoms": 0.062}], "energy_above_that_mixture_meV_per_atom": 82}, "structure": {"cell": {"a": 6.02}, "sites": [["Ru", "4a", 0, 0, 0], ["Rh", "4b", 0.5, 0.5, 0.5], ["Ga", "4c", 0.25, 0.25, 0.25], ["Ge", "4d", 0.75, 0.75, 0.75]], "relaxed_in": "r²SCAN", "before_relaxation": {"source": "a calculated one from the Alexandria database", "space_group": "F-43m", "cell": {"a": 6.081}, "sites": [["Ru", "4a", 0, 0, 0], ["Rh", "4b", 0.5, 0.5, 0.5], ["Ga", "4c", 0.25, 0.25, 0.25], ["Ge", "4d", 0.75, 0.75, 0.75]]}}, "notes_on_the_results": {"notes": ["The formation energy is relative to hcp Ru, fcc Rh, α-Ga and diamond Ge.", "No lower state came from starting with parallel spins.", "It has no gap, as the valence and conduction bands overlap, by at least 0.53 eV."]}, "run_times": {"relaxation_and_ground_state": ["The learned potential PET-MAD, first guess at the structure, which DFT may not use (4 atoms): 10 s on 4 vCPUs (Intel Xeon).", "r²SCAN single point, 4 runs (4 atoms): from 6 s (8×8×8 k-mesh, light settings) to 9 s (8×8×8 k-mesh, spin-polarised, light settings) on 4 vCPUs (Intel Xeon), summing to 32 s.", "r²SCAN relaxation, 2 runs (4 atoms, 4 steps): 9 s (9×9×9 k-mesh) and 22 s (16×16×16 k-mesh) on 4 vCPUs (Intel Xeon).", "r²SCAN single point with band energies, 4 runs (4 atoms, 9×9×9 k-mesh): from 6 s (bands at 26 k-points) to 22 s (bands at 414 k-points) on 4 vCPUs (Intel Xeon), summing to 56 s.", "Together these used 8.6 vCPU-minutes."]}}